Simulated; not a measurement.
{"formula": "Ca3Ga3Sn2O12", "space_group": "Ia-3d", "property": "magnetic ground state among collinear orders", "method": {"name": "r²SCAN", "program": "dft", "known_error": "On oxides and halides that come out as metals without a U in our tests, it told rightly whether a magnet has a net moment or is an antiferromagnet in 25 of 44, and gave moments to 32 of 38 that have no magnetic order. Its competing phases and elements may have used any of our builds. Put on one zero, their energies agreed within 0.13 meV per atom in nine of ten, but about one magnetic run in fifty ended in another state."}, "notes": ["The moments are spins alone, and a site's is that within a sphere whose radius is about 0.4 of its atom's shortest bond.", "The values with spin–orbit coupling rest on a further run, with no atom moved and the spins started along c. All the others leave it out.", "Without a U, r²SCAN can turn an insulating oxide or halide with moments into a metal.", "r²SCAN can give a metal moments that are too large, or that the real one lacks, and can choose the wrong order."], "caution": "Some of these results are doubtful; see the notes after them.", "values": {"magnetic_order": "ferromagnetic", "kind_of_order_is_decided_in_this_method": false, "net_moment_μB_per_formula_unit": 1.0, "magnetisation_T": 0.047, "site_moments_μB": {"O": 0.08}, "spin_polarisation_at_fermi_level_percent": -94, "whole_band_gap_of_the_insulating_spin_eV": 3.91, "with_spin_orbit": {"net_spin_moment_μB_per_formula_unit": 1.0}, "without_it_on_the_same_k_points": {"net_spin_moment_μB_per_formula_unit": 1.0}, "list_of_orders": [{"order": "parallel spins", "energy_meV_per_magnetic_atom": 0}, {"order": "no moments", "energy_meV_per_magnetic_atom": 2.8}]}, "structure": {"cell": {"a": 12.595}, "sites": [["Ca", "24c", 0.125, 0, 0.25], ["Ga", "24d", 0.375, 0, 0.25], ["Sn", "16a", 0, 0, 0], ["O", "96h", 0.0306, 0.0534, 0.6514]], "relaxed_in": "r²SCAN", "starting_structure": "a calculated one from the Materials Project"}, "ground_state": {"method": "r²SCAN", "program": "dft", "energy_above_hull_meV_per_atom": 16}, "notes_on_the_results": {"notes": ["By their coarse meshes of k-points, the list's energies can be several meV off.", "The polarisation is averaged over about 0.1 eV, and is negative since it favours the minority spin.", "The magnetic order is undecided, since the lowest states are too close to rank with confidence. One of them has no moments, and the values are for another.", "This is the lowest state found from eight collinear starts. The list's distances and energies, per O, are from rougher runs with fewer k-points, on the structure relaxed from parallel spins. With the full k-points, and relaxed only where that promised a gain, the best other state lies 2.8 meV per O higher.", "The ground state's Fermi level lies about 0.1 eV below a gap of about 3.7 eV, with 4 holes between them for every 80 atoms. A functional without exact exchange, or a high symmetry, can spread out a carrier that the real crystal traps. It is a half-metal, with its gap in the majority spin. The polarisation's average reaches an edge of that gap, so the polarisation isn't a half-metal's 100% in the other spin, and the crystal may only be near one."]}}